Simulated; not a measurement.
{"formula": "Cd2SeS", "space_group": "P-4m2", "property": "shifts of the vibrations at Γ with pressure", "method": {"name": "harmonic modes at Γ, from force constants by displacements in r²SCAN+rVV10, in cells with 2% less and more volume, with the shape and atoms relaxed", "program": "The DFT code, with our own scripts for the modes and their slopes", "known_error": "In our tests on 14 insulators without moments, half of 62 measured slopes, all under 10 cm⁻¹ per GPa, were met within 0.4, and nine in ten within 1.1."}, "notes": ["A Grüneisen parameter is −d ln ν/d ln V, and a slope is that times the frequency over the bulk modulus, both at zero pressure and 0 K.", "Under 50 cm⁻¹ neither a Grüneisen parameter nor a slope counts as a value, since a small error in the forces can change them much.", "In our tests, two codes' Grüneisen parameters differed by up to 0.15 for lines above 170 cm⁻¹, and mostly by up to 0.4 for those from 90 to 150, and none under 90 was compared. For a line near 90 cm⁻¹ that pressure softens fast, they were −5.9 and −4.4.", "Polar modes are taken at their transverse frequencies.", "The remaining notes are on the crystal's structure and ground state.", "The gap in r²SCAN+rVV10 is typically 20 to 30% too narrow, by our tests."], "values": {"highest_mode_slope_cm-1_per_GPa": 6.2, "highest_mode_gruneisen_parameter": 1.43, "least_gruneisen_parameter_of_modes_from_50_cm-1": 1.1, "modes": [{"frequency_cm-1": 45, "symmetry": "E", "allowed_in": "Raman and infrared", "gruneisen_parameter": null, "slope_cm-1_per_GPa": null, "kinetic_energy_and_motion": "Cd 81%"}, {"frequency_cm-1": 145, "symmetry": "A1", "allowed_in": "Raman", "gruneisen_parameter": 1.1, "slope_cm-1_per_GPa": 2.8, "kinetic_energy_and_motion": "Cd 100%"}, {"frequency_cm-1": 177, "symmetry": "E", "allowed_in": "Raman and infrared", "gruneisen_parameter": 1.74, "slope_cm-1_per_GPa": 5.3, "kinetic_energy_and_motion": "Se 61%, Cd 37%; stretches Cd–Se"}, {"frequency_cm-1": 177, "symmetry": "B2", "allowed_in": "Raman and infrared", "gruneisen_parameter": 1.7, "slope_cm-1_per_GPa": 5.2, "kinetic_energy_and_motion": "Se 70%, Cd 29%; stretches Cd–Se"}, {"frequency_cm-1": 253, "symmetry": "E", "allowed_in": "Raman and infrared", "gruneisen_parameter": 1.89, "slope_cm-1_per_GPa": 8.2, "kinetic_energy_and_motion": "S 81%, Cd 15%; stretches Cd–S"}, {"frequency_cm-1": 254, "symmetry": "B2", "allowed_in": "Raman and infrared", "gruneisen_parameter": 1.43, "slope_cm-1_per_GPa": 6.2, "kinetic_energy_and_motion": "S 89%; stretches Cd–S"}], "bulk_modulus_GPa": 58, "percent_change_of_axes_for_1_percent_of_volume": {"a": 0.33, "c": 0.33}}, "structure": {"cell": {"a": 4.226, "c": 5.973}, "sites": [["Cd", "2g", 0, 0.5, 0.2621], ["Se", "1a", 0, 0, 0], ["S", "1c", 0.5, 0.5, 0.5]], "relaxed_in": "r²SCAN+rVV10", "starting_structure": "a calculated one from the Open Quantum Materials Database"}, "ground_state": {"method": "r²SCAN+rVV10", "program": "dft", "energy_above_hull_meV_per_atom": 7, "magnetic_order": "none"}, "notes_on_the_results": {"notes": ["A separate calculation of its harmonic spectrum, by frozen waves, found no imaginary mode at its own wavevectors."]}, "run_times": {"this_property": ["r²SCAN+rVV10 relaxation in a fixed cell, 5 runs (4 atoms, 392 k-points): from 12 s (1 step) to 18 s (2 steps) on 4 vCPUs (AMD EPYC), summing to 72 s.", "r²SCAN+rVV10 finite-difference Γ-point phonons with their ground state, 4 runs (4 atoms): from 15 s (216 k-points) to 2.0 min (810 k-points) on 16 vCPUs, summing to 3.8 min.", "Together these used 66 vCPU-minutes."]}}